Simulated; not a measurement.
{"formula": "Li8NpO6", "space_group": "R-3", "property": "refractive index and optical absorption", "method": {"name": "r²SCAN by independent particles, moved to HSE06's gap, without excitons, local fields, phonons or spin–orbit coupling", "program": "dft", "known_error": "We have no test on magnets, and in our tests on 54 other crystals with direct gaps over 1.2 eV, it missed the refractive index measured below the gap by 3% on average."}, "notes": ["Spin–orbit coupling, which is left out, splits a partly filled f shell, and may change the gap and this spectrum markedly.", "The onsets share the error of HSE06's gap. We have no test on such magnets, and in our tests on four magnetic dioxides of actinides HSE06 missed the measured gap by 0.3 eV on average.", "Coordinates of k are in the reciprocal axes of the conventional cell.", "The remaining notes are on the crystal's structure and ground state.", "A partly filled 5f shell has several states in r²SCAN, and a calculation can end in one that is up to 0.1 eV per atom above the lowest, with another gap and another ranking of the magnetic orders.", "The ground state's moments on neptunium are the spins alone, without the orbital moments that spin–orbit coupling brings. The real moments on neptunium, and their order, may be quite different, or they may vanish.", "r²SCAN puts the filled 5f levels of neptunium too high and the empty ones too low, so the real gap may be much wider than r²SCAN's, as it was by 1.5 to 2 eV in our tests of three dioxides.", "r²SCAN can choose the wrong magnetic order, or give one to a crystal that really has none."], "caution": "Some of these results are doubtful; see the notes after them.", "values": {"refractive_index_at_long_wavelengths": 1.75, "electronic_permittivity": 3.05, "refractive_index_at_589_nm": 1.77, "refractive_index_at_589_nm_by_polarisation": {"across c": 1.76, "along c": 1.79}, "birefringence_at_long_wavelengths": 0.033, "birefringence_at_589_nm": 0.035, "abbe_number": 47, "onset_of_direct_absorption_at_1_per_μm_eV": 3.78, "onset_above_band_gap_eV": 0.05, "onset_of_direct_absorption_at_10_per_μm_eV": 6.26, "direct_absorption_at_589_nm_per_μm": 0, "efficiency_of_an_ideal_solar_cell_0.5_μm_thick_by_direct_absorption_percent": 0.2}, "structure": {"cell": {"a": 5.585, "c": 16.048}, "sites": [["Li", "6c", 0, 0, 0.3575], ["Li", "18f", 0.0233, 0.3774, 0.8758], ["Np", "3a", 0, 0, 0], ["O", "18f", 0.0063, 0.3566, 0.7524]], "relaxed_in": "r²SCAN", "starting_structure": "a calculated one from the Open Quantum Materials Database"}, "ground_state": {"method": "r²SCAN", "program": "dft", "energy_above_hull_meV_per_atom": 10, "magnetic_order": "ferromagnetic", "kind_of_order_is_decided_in_this_method": false}, "notes_on_the_results": {"notes": ["Every transition is moved up by 2.01 eV, which makes the least direct gap 3.77 eV, as in HSE06. The band gap in HSE06 is 3.73 eV, and without phonons nothing is absorbed between the two.", "The transition across r²SCAN's least direct gap, at the zone-boundary point k = (0, 0.5, 1), is forbidden or nearly so: its Kane energy 2|p|²/m is under 0.01 eV. No transition at that point up to 3.0 eV higher has a mean Kane energy of 1 eV.", "Some polarisation reaches 1 per μm at 3.78 eV, but from 3.90 to 4.06 eV none does, and only at 4.17 eV do they all. By axis, it is first reached at 3.78 eV across c and 4.07 eV along c. In between, the strongest absorption falls back to 0.11 per μm, at 3.99 eV.", "Up to 11 eV, the mean ε₂, smoothed by 0.1 eV, has peaks of 0.16 at 4.3 eV, 1.4 at 7.0 eV, 3.3 at 8.7 eV and 4.5 at 10.4 eV.", "The shift exceeds the gap that it corrects, so the strength of the absorption near the edge is uncertain. Where that absorption is strong, the index is uncertain too, even at long wavelengths. In a magnet one shift for all transitions is crude, and those within an ion's own shell, which colour many such crystals, are missing. With Np, spin–orbit coupling could lower the edge by anything from almost nothing to about 1.2 eV, and no value from this spectrum is corrected for that. If p, d or f levels of Np form a band edge, spin–orbit coupling mixes them, which can brighten a weak or forbidden transition, though not one that parity forbids, and can shrink the spread between polarisations. r²SCAN misplaces the f levels of Np, so the transitions from or to them are unreliable.", "A weaker band lies below the main absorption, and the onset at 1 per μm may be either's.", "The remaining notes are on the crystal's structure and ground state.", "The magnetic order is undecided, since the lowest states are too close to rank with confidence."]}, "run_times": {"this_property": ["HSE06 single point with band energies, 2 runs (15 atoms, 60 k-points, bands at 9 k-points, spin-polarised): 3.7 to 6.2 min each on 16 vCPUs.", "PBEsol+U single point, 2 runs (15 atoms, 3×3×3 k-mesh, spin-polarised): 6 to 58 s each on 4 vCPUs (AMD EPYC).", "PBEsol+U search for the lowest filling of the orbitals (15 atoms, 3×3×3 k-mesh, spin-polarised, light settings): 66 s on 4 vCPUs (AMD EPYC).", "r²SCAN single point with independent-particle optics, 2 runs (15 atoms, 294 k-points, spin-polarised): 50 s (1 k-point for the optics, 32 empty bands) and 2.9 min (49 empty bands, k·p interpolation between the k-points) on 16 vCPUs (AMD EPYC).", "Together these used 3.8 vCPU-hours."]}}